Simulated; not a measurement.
{"formula": "Li3PaSn2Te6", "space_group": "C2/m", "property": "Bader charges", "method": {"name": "r²SCAN+rVV10, with Bader's analysis of the density", "program": "our DFT code", "known_error": "In our tests on over 100 crystals, our DFT code's and VASP's mean charges of an element differed by 0.01 e in the median, and by about 0.3 e at most, in perchlorates, where our DFT code's match a calculation with all the electrons."}, "notes": ["A Bader charge is not an oxidation state: in a salt it's usually smaller, and in an alloy it also counts how the atoms share the space.", "Our own script averages the atoms' charges, and gives any maximum of the density on a bond between two like atoms of a non-metal or metalloid to those atoms.", "The values leave out spin–orbit coupling.", "The remaining notes are on the crystal's structure and ground state.", "Few compounds of Pa have been made, so a missing competing phase is likelier than usual.", "Without spin–orbit coupling, a narrow gap in r²SCAN+rVV10 of a compound of Sb, Te, Hg or Tl can be too wide as well as too narrow.", "With spin–orbit coupling a gap in r²SCAN+rVV10 is usually too narrow, so it needn't be nearer the real one than the gap without."], "structure": {"cell": {"a": 7.675, "b": 13.314, "c": 7.292, "beta": 110.57}, "sites": [["Li", "2a", 0, 0, 0], ["Li", "4g", 0, 0.3303, 0], ["Pa", "2d", 0, 0.5, 0.5], ["Sn", "4h", 0, 0.1663, 0.5], ["Te", "4i", 0.2635, 0, 0.7523], ["Te", "8j", 0.2456, 0.34, 0.7569]], "relaxed_in": "r²SCAN+rVV10", "starting_structure": "a calculated one from the Alexandria database"}, "values": {"mean_charges_e": {"Li": 0.9, "Pa": 1.89, "Sn": 0.76, "Te": -1.02}, "mean_basin_volumes_Å3": {"Li": 4.4, "Pa": 22.3, "Sn": 24.7, "Te": 44.0}}, "ground_state": {"method": "r²SCAN+rVV10", "program": "our DFT code", "energy_above_hull_meV_per_atom": 15, "magnetic_order": "none"}, "run_times": {"this_property": ["Our DFT code, r²SCAN+rVV10 single point with Bader charges (12 atoms, 5×5×5 k-mesh): 28 s on 16 vCPUs (Intel Xeon)."]}}